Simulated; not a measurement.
{"film": "amorphous In–Sn oxide (In:Sn = 5:1)", "defect": "one H in an oxygen vacancy", "series": "Single H atoms in oxygen vacancies in amorphous In–Sn oxide (In:Sn = 5:1), from site to site", "method": "Plane-wave PAW DFT in our DFT code, at the one k-point (¼, ¼, ¼) and at the film's own fixed lattice. r²SCAN found the structures, with the middle of a smooth cutoff at 330 eV in the searches and then at 540 eV. HSE06, DD-PBE0 and HISS are single points at those structures, at 510 eV. DD-PBE0 has 1/ε∞ = 0.242 of exact exchange, by the film's calculated ε∞, and HISS is a double range-separated hybrid. An even number of electrons was relaxed without spin, and then tested for a lower magnetic state in r²SCAN, but in the hybrids only at saddles with a narrow gap. \"HSE06, relaxed\" is no single point, but has each structure converged again in HSE06. At each charge DFT relaxed starting structures about the site, and for a full shell that stayed there a learned potential proposed more. The lowest form at the site was taken, which needn't be the lowest in the cell. Where hops were searched, it then settled, step by step, into any lower minimum that it reaches with its electrons kept, either over less than 0.2 eV or, if that minimum is no hop away, by a way no higher than its lowest hop. Values are for the settled form unless they say otherwise. Only forms with the H on metal were searched, and a hydroxyl beside trapped electrons may lie lower, as one did by 1.1 eV in r²SCAN in a cell of amorphous SnO₂. Further electrons count as the defect's if a metal within 4.2 Å of the H has a good share of them, so their trap may be a new bond beside it. Some starts at −1 moved metals, an O or the H by 1 to 3 Å to make room for one, and how fast such a form arises is unknown. The learned potential followed up only the first round of those starts, and only where that gave a new or lower form. A formation energy has the Fermi level at the conduction edge, counts O from ½O₂ and H from ½H₂ at rest, and has Kumagai and Oba's correction for a charge's images. A level (q/q′) is the Fermi level at which those charges tie. Levels are counted from the same method's conduction edge in the perfect cell, with its atoms at rest, so a negative one is in the gap and a positive one in the band. That edge is at Γ, from a 2×2×2 mesh. Electrons that spread over more than a quarter of the atoms are the band's, and give no value. Atoms' shares and charges, lengths and harmonic wavenumbers are r²SCAN's. A free energy adds the ideal gas and three modes for each atom that comes or goes, and no other change in the film's vibrations or edges. To see whether the glass itself had relaxed, each full shell's form was undone, with any missing O put back in the best of up to 25 holes. A form one hop away wasn't, and may include such a gain. It's the end of one of the lowest few hops, and others may end lower. A metal counts as bonded to O and to H within 2.65 and 2.45 Å for In and 2.6 and 2.35 Å for Sn. A bond to O is broken or made if it passes that by 0.15 Å on both sides. Coordinates are in Å from the O, the vacant site, the H or the middle of two H.", "film's_making": "The film is modelled by 6 cubic and periodic cells of 155 atoms, with no surface and no hydrogen of their own. They're fully oxidised (In at +3, Sn at +4), so no cation dopes them, and they have no carriers. A learned potential cooled each from a melt, at 30 K/ps from 1,900 to 700 K, at no pressure. Its cations began mixed at random, and cells so small can't show whether they would separate. 3 more of this film's cells were dropped for beginning to crystallise. r²SCAN relaxed the cells to zero pressure, though a cube keeps a shear stress, mostly of 1 to 2 GPa, and aged them: it put a vacancy (neutral, and +2) or a proton at each O, or a hydride beside each metal atom, relaxed, undid that and relaxed again, and kept forms that were over 0.04 eV lower with no O–O or metal–metal bond. A wider search can still find lower ones. A sputtered or ALD film isn't made so, and its structure may differ.", "known_errors": "A random sample of defects was repeated, across some tens of amorphous oxides of In or Sn with various other cations. At the same structures, 34 r²SCAN levels differed in VASP by 0.03 eV, and 70 formation energies by 0.05 (root mean squares; 2 and 4% of the gap). From each method's conduction edge, 136 levels lay on average 0.53 eV higher in r²SCAN than in the RPA with G₀W₀'s edge, and 0.38 higher in HSE06 (20 and 14% of G₀W₀'s gap). DD-PBE0's and HISS's differed from the RPA's by 2 and 4% of it (root mean squares), though their gaps are 19 and 23% wider. None of those was a one-electron level, or that of a hydroxyl's own search. The following tests are of the same methods in amorphous In–Ga–Zn oxides, and not in this film. At 34 sites r²SCAN's search was repeated with twice the effort and another seed. Of their 60 forms, 49 kept their energy within 0.05 eV. Seven came out lower, by up to 0.4 eV (about 30% of r²SCAN's gap), and four higher, by up to 0.75. Forms in five compositions were relaxed again in cells eight times as large, in r²SCAN at the lower cutoff and with no new search. Some bare vacancies then gave their electrons to the band, and fell by 0.4 to 1.5 eV (30% of r²SCAN's gap or more), so the small cell can hold forms that a film wouldn't. They were all three neutral ones whose filled level lay within 0.3 eV of the conduction edge, three of 13 from there to 0.7, and seven of nine at +1 within 0.6, but none of 13 deeper forms. With electrons kept at the defect, 39 levels moved by 0.05 eV (root mean square; 4% of that gap), and 81 formation energies by 0.06, but 20 others, in which more than five atoms move over 0.5 Å, by 0.18 (15%). Those tests were made before starts that rearrange the film were added at −1. With about twice the starts, that form's energy then stayed within 0.05 eV at 11 of 16 sites, fell at two, by up to 0.7 eV (about half of r²SCAN's gap), and rose at three, by up to 0.5. In cells eight times as large, 20 forms with two electrons trapped beside one H were relaxed again too. Five of the nine whose filled level lay over r²SCAN's conduction edge or within 0.3 eV of it gave them to the band, but none of 11 deeper ones. With their electrons kept, their levels moved by 0.05 eV (root mean square; 3% of r²SCAN's gap).", "lab_check": "Nothing that this method gives for defects in this film has been checked against measurements. Against six measured amorphous oxides with Sn or Mg, HSE06's gaps were on average 31% too narrow, and HISS's and DD-PBE0's 12 and 15% off (root mean squares). What follows is of the same method in oxides of In, Ga and Zn alone. We found no measured thermodynamic level or formation energy of this defect in an amorphous film, so those and their trends with composition are unchecked. In crystalline ZnO, r²SCAN makes H on an O site a shallow donor, as is observed. Five of hydrogen's harmonic wavenumbers in crystalline ZnO and In₂O₃ were 5.3% from measured ones in r²SCAN (root mean square, with the stretches' anharmonicity taken out), which just misses our bar of 5%. This defect's two were 8% low and 5% high. HSE06's gap of amorphous InGaZnO₄ is 21% under measured ones, and DD-PBE0's and HISS's are 8 to 9% over.", "cell": {"atoms": "In50 Sn10 O95", "side_Å": 12.59, "film's_density_g/cm³": 6.92}, "site": "cell 2, site 140 (In3), an O that was chosen at random, apart from its cell's others", "that_O_in_the_perfect_film": {"its_metals_(and_how_many_O_each_has)": "In at 2.04 Å (6 O), In at 2.14 Å (6 O), In at 2.38 Å (6 O)", "Bader_charge_e": -1.28, "electron's_potential_energy_over_the_mean_at_O_eV": 0.9, "atoms_within_3.5_Å_xyz": "O 0.00 0.00 0.00; In 0.46 -1.41 1.41; In 0.98 1.86 0.36; In -0.68 -1.24 -1.91; O -2.30 -0.03 -1.02; O 0.24 -2.66 -0.65; In -2.58 -0.45 1.03; In -1.53 1.83 -1.70; O 0.06 1.87 2.29; O 1.44 2.01 -1.66; O 2.90 0.76 0.37; O -0.60 0.55 -3.02; O -1.46 -1.23 2.57; O -0.90 3.09 -0.14; O 1.63 -0.32 2.84"}, "cell's_gap_eV": {"r²SCAN": 0.84, "HSE06": 1.75, "DD-PBE0": 2.36, "HISS": 2.68, "HSE06, relaxed": 1.82}, "calculated_static_permittivity_in_the_correction": 17.0, "charges": [{"charge": "+1", "starting_structures": "28", "hydrogen_is": "H on metal", "hydrogen": [{"nearest_O_Å": 2.485, "its_metals": "In at 1.81 Å (5 O), In at 2.13 Å (5 O)", "Bader_charge_e": -0.43}], "from_the_chosen_site_Å": 0.35, "film's_change": {"furthest_move": "O by 0.32 Å"}, "atoms_within_3.5_Å_xyz": "H 0.00 0.00 0.00; In 0.28 -1.43 1.08; In 0.88 1.93 0.09; O -2.17 -0.19 -1.19; O -0.09 1.80 1.97; O 0.06 -2.59 -0.98; O 2.70 0.71 0.06; O 1.46 -0.39 2.55; O 1.19 1.88 -1.96; In -2.81 -0.55 0.81; In -0.93 -1.46 -2.47; O -1.60 -1.29 2.27; In -1.63 1.73 -2.04; O -1.03 2.98 -0.44; O 2.28 -2.33 0.80; O -0.72 0.41 -3.35", "H's_wavenumbers_cm⁻¹": [1448, 875, 606], "formation_energy_eV": {"r²SCAN": 1.48, "HSE06": 1.32, "DD-PBE0": 1.6, "HISS": 1.87, "HSE06, relaxed": 1.37}, "of_which_the_images'_correction_in_r²SCAN_eV": 0.09, "to_add_for_a_free_energy_eV": {"for its O, against 0.2 bar of O₂": {"100 °C": -0.38, "250 °C": -0.52}, "for its H, against 0.05 bar of H₂": {"100 °C": 0.3, "250 °C": 0.42}, "note": "Those two gases can't be in equilibrium together. In H₂, water sets a far lower potential for O, which wasn't calculated."}}, {"charge": "0", "starting_structures": "1, of which 1 gave electrons to the conduction band", "no_form": "r²SCAN found none here, and the hybrids weren't tried."}, {"charge": "−1", "starting_structures": "60, of which 59 gave electrons to the conduction band and 1 trapped their charge elsewhere in the film", "no_form": "r²SCAN found none here, and the hybrids weren't tried."}], "level_(+1/−1)_from_the_conduction_edge_eV": "None was found: in r²SCAN no starting structure held further electrons at the defect while that stayed at its site, so there it's a shallow donor.", "formation_energy_of_this_site's_vacancy_with_no_H,_before_any_settling_elsewhere,_by_charge_eV": {"+2": {"r²SCAN": 0.98, "HSE06": 0.95, "DD-PBE0": 1.5, "HISS": 1.99, "HSE06, relaxed": 1.03}}, "energy_of_filling_it_from_H₂,_for_each_H,_with_electrons_at_the_conduction_edge_eV": {"from charge +2 to +1": {"r²SCAN": 0.5, "HSE06": 0.38, "DD-PBE0": 0.1, "HISS": -0.12, "HSE06, relaxed": 0.34}}, "note_on_the_runs": "A run of rough relaxations has up to four, with the time of all and the steps of the longest.", "run_times": ["rough r²SCAN relaxations of a search, in our DFT code, 27 runs (155 atoms): 47 to 876 s each on 4 vCPUs (AMD EPYC, AMD EPYC 9755, Intel Xeon).", "relaxations with a learned potential, and not DFT (155 atoms): 5 s on one shared H100.", "r²SCAN relaxation and single point, in our DFT code, 2 runs (155 atoms): 148 to 563 s each on 8 vCPUs (AMD EPYC, Intel Xeon).", "single points in HSE06, DD-PBE0, HISS, with the search for lower states, in our DFT code, 2 runs (155 atoms): 37 to 45 s each on one H100.", "HSE06 relaxation and single point, in our DFT code, 2 runs (155 atoms): 20 to 23 s each on one H100.", "r²SCAN force constants by finite differences, in our DFT code, 2 runs (155 atoms): 152 to 349 s each on 8 vCPUs (AMD EPYC, Intel Xeon).", "the molecule O₂ in each method, in our DFT code (2 atoms): 290 s on 8 vCPUs (AMD EPYC).", "the molecule H₂ in each method, in our DFT code (2 atoms): 97 s on 8 vCPUs (AMD EPYC).", "single points in r²SCAN, HSE06, DD-PBE0, HISS, with the search for lower states, in our DFT code (155 atoms): 3,562 s on 32 vCPUs (AMD EPYC 9755).", "single points in HSE06, with the search for lower states, in our DFT code (155 atoms): 1,175 s on 32 vCPUs (AMD EPYC 9755)."]}